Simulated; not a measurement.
{"formula": "MgMoO4·H2O", "space_group": "P-1", "property": "point defect", "of": {"defect": "O vacancy", "site": ["O", "2i", 0.4085, 0.0295, 0.2173]}, "method": {"name": "HSE06 supercell at one k-point, with the atoms held where r²SCAN left them after a search in PBEsol, and corrected for its size", "program": "VASP 6.6.1, with our DFT code for the band gap and the permittivities, and pydefect 0.10.1 for the correction", "known_error": "Seven anion vacancies' levels were 0.5 eV from measured ones on average."}, "notes": ["Only the nearest neighbours are listed, so longer bonds may be left out.", "In such a compound of Mo, HSE06's gap may be too wide as well as too narrow, and the levels' depths err with it.", "The remaining notes are on the crystal's structure and ground state.", "In a wide-gap oxide of Ti, V, Nb, Ta, Mo or W, the gap in r²SCAN is typically 0 to 15% below the measured edge of absorption, by our tests."], "caution": "Some of these results are doubtful; see the notes after them.", "values": {"host_band_gap_eV": 5.69, "stable_charges": [2, 0], "further_charges_may_be_stable": true, "transition_levels": [{"charges": "+2/0", "above_valence_band_eV": 3.09, "below_conduction_band_eV": 2.61}]}, "structure": {"cell": {"a": 5.656, "b": 5.832, "c": 6.889, "alpha": 100.8, "beta": 95.12, "gamma": 106.34}, "sites": [["Mg", "2i", 0.1405, 0.2092, 0.1937], ["Mo", "2i", 0.2449, 0.3787, 0.7489], ["O", "2i", 0.1202, 0.1386, 0.8758], ["O", "2i", 0.1428, 0.2687, 0.4944], ["O", "2i", 0.1425, 0.6342, 0.8303], ["O", "2i", 0.4085, 0.0295, 0.2173], ["O", "2i", 0.4243, 0.5292, 0.2066], ["H", "2i", 0.3691, 0.8525, 0.1895], ["H", "2i", 0.424, 0.9057, 0.8126]], "relaxed_in": "r²SCAN", "starting_structure": "a measured one from the Crystallography Open Database"}, "ground_state": {"method": "r²SCAN", "program": "our DFT code", "energy_above_hull_meV_per_atom": 0, "magnetic_order": "none"}, "notes_on_the_results": {"notes": ["Charges from +2 to 0 were calculated, in a supercell of 90 atoms whose images lie 9.8 Å apart. There, at one mean-value k-point, away from Γ, VASP relaxed ten defect structures with PBEsol, and then, with r²SCAN, the best at each charge that the defect held. A relaxation stops, often at its first step in the second functional, once it is predicted to gain under 4 meV more in the first or 8 meV in the second, and that gain is counted. One that runs out of steps may have up to 50 meV left. The size correction (after Kumagai and Oba) uses a static permittivity of 5.4 to 7.4 by axis. Of two sites it is on the one that is lowest at a charge of +2, by 0.59 eV in PBEsol. Its other charges were started only there, and on another site its levels may differ. Of the five sites that O has, only three were calculated.", "VASP then ran HSE06 on three of the defect's structures and on the perfect cell, with the atoms held. Those are the states that were stable in r²SCAN or might become so, and the hybrid hasn't tested any other charge. The valence-band top is the perfect cell's highest level, moved by r²SCAN's step from its k-point to the true top, and the gap of 5.7 eV is HSE06's by our DFT code.", "As the Fermi level rises through the gap, the defect's charge goes from +2 to 0. (+2/0) lies 3.09 eV above the valence-band top and 2.61 eV below the conduction-band bottom. It takes more than one electron at once (negative U), and there the charge +1 lies 0.62 eV higher. No negative state was found to be stable in the gap.", "Counting from the valence-band top, the study from r²SCAN's energies, in the same gap, has (+2/0) at 2.92 eV.", "At a charge of +2, one H atom nearby moves 1.5 Å away from the site, and then has 1 O at 1.02 Å, while one other H atom moves 1.2 Å away from the site. At a charge of 0, its 2 nearest H (at first 0.97 Å away) move about 0.55 Å inwards.", "It didn't settle on every site, so a lower one may have been missed. No run was made at a negative charge, since the search stops where PBEsol shows no level of the defect's own for more electrons, so such a state isn't ruled out."]}, "run_times": {"this_property": ["Our DFT code, r²SCAN single point (18 atoms, 48 k-points): 9 s on 4 vCPUs (AMD EPYC).", "Our DFT code, HSE06 single point with band energies (18 atoms, 30 k-points, bands at 4 k-points): 66 s on 16 vCPUs (AMD EPYC).", "Our DFT code, r²SCAN single point with band energies (18 atoms, 100 k-points, bands at 4 k-points): 9 s on 16 vCPUs (AMD EPYC).", "Our DFT code, r²SCAN DFPT Γ-point phonons, permittivity and Born charges with their ground state (18 atoms, 48 k-points, further k-points of its own for the field's response): 34 s on 16 vCPUs (AMD EPYC).", "pydefect, finite-size charge corrections, 9 runs: 2 to 3 s each on 4 vCPUs (AMD EPYC), summing to 24 s.", "Its runs, timed or not, include those on the perfect crystal, and the semilocal search for the defect's structures."]}}